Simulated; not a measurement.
{"formula": "AgGaGeS4", "space_group": "P1", "property": "band gap under pressure", "method": {"name": "r²SCAN, from cells of slightly less and more volume with the shape and atoms relaxed, at 0 K", "program": "dft", "known_error": "In our tests of r²SCAN on nine mostly stiff crystals without moments, the gap's dE/d ln V was on average 1.0 eV from the measured one and its dE/dP 7 meV per GPa, though a soft crystal's error per GPa can be many times that."}, "notes": ["The remaining notes are on the crystal's structure and ground state.", "r²SCAN puts Cu's and Ag's filled d levels too high, so such a compound's gap is typically 0.6 to 1.1 eV too narrow, and can close."], "caution": "The crystal's structure or ground state is in some doubt; see the notes after the results.", "structure": {"cell": {"a": 6.899, "b": 6.911, "c": 11.953, "alpha": 75.66, "beta": 82.72, "gamma": 61.04}, "sites": [["Ag", "1a", 0, 0, 0], ["Ag", "1a", 0.1475, 0.41, 0.5028], ["Ag", "1a", 0.4843, 0.6669, 0.6721], ["Ga", "1a", 0.0624, 0.5314, 0.815], ["Ga", "1a", 0.3152, 0.2921, 0.0853], ["Ga", "1a", 0.8299, 0.0218, 0.5853], ["Ge", "1a", 0.0685, 0.0313, 0.3056], ["Ge", "1a", 0.5555, 1.0084, 0.8563], ["Ge", "1a", 0.5685, 0.9964, 0.3509], ["S", "1a", 0.0012, 0.2461, 0.1299], ["S", "1a", 0.1302, 0.6721, 0.6268], ["S", "1a", 0.1995, 0.1545, 0.8178], ["S", "1a", 0.2187, 0.6043, 0.9428], ["S", "1a", 0.4198, 0.3404, 0.2461], ["S", "1a", 0.4258, 0.7774, 0.3336], ["S", "1a", 0.5178, 0.0176, 0.537], ["S", "1a", 0.6221, 0.9882, 0.0358], ["S", "1a", 0.6923, 0.6507, 0.8415], ["S", "1a", 0.72, 0.1944, 0.7369], ["S", "1a", 0.9111, 0.251, 0.4355], ["S", "1a", 0.9321, 0.788, 0.3175]], "relaxed_in": "r²SCAN", "starting_structure": "a calculated one from the Materials Project"}, "values": {"gap_slope_with_pressure_meV_per_GPa": 37.2, "gap_slope_with_log_volume_eV": -1.25, "least_direct_gap_slope_with_log_volume_eV": -1.43, "hydrostatic_bulk_modulus_GPa": 33.6}, "ground_state": {"method": "r²SCAN", "program": "dft", "energy_above_hull_meV_per_atom": 14, "band_gap_eV": 1.9, "magnetic_order": "none"}, "notes_on_the_results": {"notes": ["With 2% less and more volume (steps of 0.02 in ln V), and the shape and atoms relaxed, the pressure changes by +0.72 and −0.63 GPa, which is a bulk modulus of 33.6 GPa. Each 1% of volume changes a by 0.20%, b by 0.47% and c by 0.35%, and the angles too.", "The r²SCAN gap changes by +23 meV when squeezed and by −27 meV when stretched, so dE/d ln V is −1.25 eV and dE/dP is 37.2 meV per GPa.", "The least direct gap changes by +30 meV when squeezed and by −27 meV when stretched, so its dE/d ln V is −1.43 eV and its dE/dP is 42.5 meV per GPa.", "The remaining notes are on the crystal's structure and ground state.", "Another structure of this formula, one from Alexandria in space group I-4, lies 14 meV per atom below the crystal."]}, "run_times": {"this_property": ["r²SCAN relaxation in a fixed cell, 9 runs (21 atoms, 108 k-points): from 90 s to 2.8 min (both of those: 5 steps) on 16 vCPUs, summing to 20 min.", "r²SCAN single point with band energies, 3 runs (21 atoms, 24 k-points): from 13 s (bands at 56 k-points) to 20 s (bands at 44 k-points) on 16 vCPUs, summing to 49 s.", "Together these used 5.5 vCPU-hours."]}}